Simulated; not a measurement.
{"material": "amorphous SiO₂/largely crystalline HfO₂ with an oxide layer of 75% Ge and 25% Po", "family": "dipole layers between amorphous silica and largely crystalline hafnia", "design": {"dopant": "Po", "codopant": "Ge", "share": 75}, "added_cations_1e14_per_cm2": {"Ge": 5.44, "Po": 1.81}, "method": "Learned potentials made this structure. NEP89 quenched the two films, and PET-MAD relaxed them, and then, with every mass set to 25 u, melted the middle of the stack at 5000 K, held it at 3200 K for 4.5 ps, cooled it to 1400 K in 9 ps and then to 100 K, and relaxed it. r²SCAN at 500 eV (PAW, Γ point, dipole correction) then relaxed it for up to 12 steps, towards 0.12 eV/Å. Atoms tagged 0 stayed where the potentials put them, and those tagged 2 moved as one body. The undoped stacks' and crystalline oxides' values were calculated beforehand in the DFT code, with the same PAW files. A threshold shift is the vacuum step of a blank, which is the same stack with a layer of HfO₂, less this stack's.", "check_against_measurements": "This method missed its check: for six elements, differences between mean shifts were 0.32 V off, where 0.25 was allowed and predicting no change gives 0.44. That supports a large change's direction, and not its size. The other quantities are unchecked. No measured shift was compared for Ge. No measured shift was compared for Po.", "limits": "There is no silicon channel, gate metal or fixed charge, and the layer was put at the interface by hand. The potentials have no explicit long-range electrostatics. PET-MAD's energies favour large dipoles more than r²SCAN's do, so it probably exaggerates differences between layers. The slab's free faces can set its gap. The melt's height is fixed by an assumed volume for each oxide, which the added thickness mostly repeats.", "note": "This is one small glass. Its step scatters from glass to glass by 0.6 to 1.2 V, depending on the layer, so only the mean of many is a prediction. A state's shares are as the DFT code divides it among the atoms, and another division would give other shares.", "zero_of_the_shifts": "The blank only adds HfO₂ to HfO₂, which should shift nothing, yet its vacuum step lies 0.26 ± 0.05 V from that of the stack with no layer, for an unknown cause. So the zero of these shifts is unsure by about that much, and those from the blank were mostly more negative than the measured ones.", "threshold_shift_of_all_cells_V": {"mean": -0.609, "standard_error": 0.074, "cells": 126, "mean_from_the_stack_with_no_layer": -0.348}, "r2SCAN": {"vacuum_step_hafnia_less_silica_eV": -0.524, "slab_gap_eV": 3.301, "highest_filled_state_shares": {"O": 0.96, "Si": 0.0, "Hf": 0.04, "Ge": 0.0, "Po": 0.0}, "lowest_empty_state_shares": {"O": 0.52, "Si": 0.01, "Hf": 0.07, "Ge": 0.21, "Po": 0.19}, "threshold_shift_V": -0.452, "largest_force_left_eV_per_angstrom": 0.095, "dopants": {"Ge": {"effective_coordination_number": 3.97, "oxygen_bond_angstrom": 1.769, "share_of_its_oxygens_on_Si": 0.0, "share_of_its_oxygens_on_Hf": 0.74}, "Po": {"effective_coordination_number": 3.53, "oxygen_bond_angstrom": 2.082, "share_of_its_oxygens_on_Si": 0.25, "share_of_its_oxygens_on_Hf": 0.75}}, "Si_O_Si_bridges": 46, "oxygens_on_one_Si": 4, "O_O_bonds": 0}, "structure_from_the_learned_potentials": {"cell_angstrom": [10.5, 10.5, 29.0], "elements": "O O O O O O Si O Si Si Si O O O O O Si Si Si O O O O O O Si Si Si O O O Si O O O O Si O O O O Si O O O O Si Si O O Si Si O O Si O O O O O Si Si Si Si O O O Si O O O Si O O Hf O O Hf O Hf O O O Hf O Hf O O O O Hf O Hf Hf Hf Hf O O O O O O Hf O O O Hf O Hf O O O O Hf O O Hf Hf O O O Hf O O Hf O Hf O O O Hf Hf O O O Hf Hf O O O O Hf O O O O O Ge O Po O O Ge Ge O O O O O Po Ge O Ge O O Ge O O", "tags": "101110011011010001010010011000100001011110010000100011110011111001010101211122122221221112212111211211222111121122221212211221122111221221112221111111111111111111111111", "positions_angstrom": [[7.709, 2.638, 9.548], [5.072, 6.774, 6.317], [5.698, 5.992, 9.711], [7.836, 4.473, 11.408], [2.276, 9.564, 15.343], [7.881, 7.636, 5.979], [1.552, 8.604, 6.322], [6.059, 8.395, 10.818], [4.182, 5.461, 9.662], [4.148, 9.952, 6.154], [8.495, 0.293, 11.47], [3.365, 6.529, 10.607], [2.979, 3.093, 6.224], [3.668, 2.006, 12.199], [3.766, 5.393, 8.046], [9.77, 1.144, 8.411], [4.413, 2.364, 6.455], [6.051, 9.143, 12.271], [8.202, 1.289, 8.815], [4.102, 4.029, 10.443], [1.189, 4.68, 7.806], [5.832, 3.13, 6.147], [1.991, 0.139, 12.003], [2.469, 7.542, 7.186], [9.342, 5.638, 5.258], [0.077, 5.752, 13.247], [3.552, 0.48, 11.711], [9.357, 4.074, 5.705], [6.7, 7.83, 8.171], [0.802, 9.751, 7.185], [1.044, 6.607, 9.715], [0.252, 5.694, 8.667], [4.373, 0.968, 5.607], [9.897, 6.681, 7.666], [2.63, 5.498, 5.723], [8.076, 6.875, 10.155], [3.447, 0.871, 8.608], [8.599, 1.878, 11.812], [0.716, 9.857, 9.756], [6.052, 2.655, 11.633], [9.573, 6.179, 12.062], [7.42, 2.819, 6.427], [1.883, 1.278, 8.425], [4.512, 4.267, 13.128], [0.444, 3.66, 5.617], [4.423, 2.023, 8.044], [1.805, 4.212, 6.349], [0.62, 0.262, 8.425], [7.274, 10.238, 12.349], [3.784, 10.035, 7.747], [9.432, 7.019, 6.126], [6.34, 7.835, 6.593], [3.758, 1.202, 17.52], [9.734, 4.888, 9.65], [6.6, 7.329, 9.712], [1.537, 5.793, 12.394], [8.34, 2.939, 5.019], [7.462, 1.465, 7.36], [1.421, 8.216, 11.677], [3.817, 0.472, 10.118], [4.576, 3.291, 11.844], [8.805, 5.589, 10.781], [1.844, 6.773, 11.1], [3.541, 6.37, 6.772], [8.438, 3.956, 7.103], [8.033, 0.081, 9.903], [2.795, 9.296, 5.449], [7.546, 2.932, 11.128], [5.598, 9.187, 6.029], [9.865, 10.023, 11.924], [0.24, 7.899, 5.582], [0.87, 9.69, 11.346], [7.781, 3.097, 21.963], [3.71, 6.313, 19.002], [10.445, 6.712, 19.834], [6.87, 8.362, 19.72], [7.78, 10.098, 21.963], [3.942, 1.344, 22.46], [10.375, 6.905, 14.367], [1.276, 6.592, 23.555], [7.824, 1.346, 23.92], [10.308, 6.594, 22.161], [10.308, 3.094, 22.163], [7.391, 3.52, 19.76], [2.571, 4.843, 23.931], [1.277, 3.092, 23.556], [9.356, 8.442, 20.411], [6.835, 1.571, 19.929], [1.222, 8.303, 20.278], [7.824, 4.845, 23.918], [6.531, 3.092, 23.55], [4.318, 8.433, 20.33], [9.194, 4.844, 22.448], [0.138, 3.052, 19.599], [2.381, 4.919, 18.114], [6.072, 10.323, 20.186], [0.13, 1.343, 23.976], [9.223, 7.102, 18.244], [1.32, 9.737, 18.164], [5.384, 1.342, 23.981], [9.428, 4.986, 16.467], [5.014, 10.24, 15.486], [1.277, 10.092, 23.556], [0.13, 4.844, 23.977], [2.53, 6.596, 21.974], [6.1, 6.981, 17.71], [7.761, 8.528, 17.834], [9.142, 4.638, 20.276], [0.314, 3.43, 15.784], [10.307, 10.093, 22.164], [8.149, 7.393, 15.984], [3.794, 8.788, 17.503], [5.055, 10.093, 22.168], [6.531, 6.592, 23.549], [2.571, 1.346, 23.932], [5.384, 8.342, 23.981], [2.759, 8.154, 19.007], [9.194, 1.343, 22.448], [10.287, 8.829, 16.078], [2.529, 3.098, 21.972], [7.782, 6.597, 21.963], [5.58, 6.758, 19.766], [1.567, 1.496, 19.59], [2.572, 8.345, 23.93], [3.943, 8.343, 22.458], [9.727, 1.32, 20.447], [10.366, 6.771, 16.469], [5.384, 4.843, 23.981], [7.823, 8.344, 23.917], [4.246, 0.953, 20.268], [0.012, 10.054, 19.838], [8.516, 1.224, 17.034], [0.13, 8.342, 23.978], [5.055, 3.093, 22.168], [1.108, 4.944, 19.778], [6.531, 10.092, 23.55], [9.195, 8.343, 22.447], [8.687, 2.828, 15.698], [9.004, 2.619, 18.434], [7.031, 4.285, 17.927], [5.055, 6.592, 22.166], [3.942, 4.842, 22.459], [2.529, 10.099, 21.974], [6.07, 4.936, 20.287], [3.492, 3.53, 19.032], [0.023, 4.31, 13.932], [6.107, 10.059, 18.143], [7.801, 4.267, 16.39], [7.786, 9.927, 16.06], [8.424, 8.719, 14.499], [6.516, 8.224, 13.546], [6.594, 1.809, 16.761], [3.874, 8.949, 15.8], [5.332, 0.655, 16.963], [4.06, 4.996, 16.47], [1.275, 6.871, 18.101], [6.623, 5.183, 15.413], [1.408, 5.322, 16.152], [0.083, 1.104, 16.192], [3.034, 4.852, 14.534], [5.435, 6.156, 16.297], [9.014, 10.137, 18.369], [3.241, 1.822, 19.106], [4.611, 9.923, 12.391], [2.248, 3.089, 15.016], [0.976, 10.067, 16.457], [0.996, 3.375, 17.737], [4.474, 7.338, 15.289]]}, "structure_after_r2SCAN": {"cell_angstrom": [10.5, 10.5, 29.0], "elements": "O O O O O O Si O Si Si Si O O O O O Si Si Si O O O O O O Si Si Si O O O Si O O O O Si O O O O Si O O O O Si Si O O Si Si O O Si O O O O O Si Si Si Si O O O Si O O O Si O O Hf O O Hf O Hf O O O Hf O Hf O O O O Hf O Hf Hf Hf Hf O O O O O O Hf O O O Hf O Hf O O O O Hf O O Hf Hf O O O Hf O O Hf O Hf O O O Hf Hf O O O Hf Hf O O O O Hf O O O O O Ge O Po O O Ge Ge O O O O O Po Ge O Ge O O Ge O O", "tags": "101110011011010001010010011000100001011110010000100011110011111001010101211122122221221112212111211211222111121122221212211221122111221221112221111111111111111111111111", "positions_angstrom": [[7.711, 2.636, 9.546], [5.072, 6.774, 6.317], [5.72, 5.953, 9.691], [7.839, 4.462, 11.398], [2.171, 9.553, 15.103], [7.881, 7.636, 5.979], [1.552, 8.604, 6.322], [6.019, 8.394, 10.758], [4.196, 5.446, 9.65], [4.148, 9.952, 6.154], [8.476, 0.275, 11.451], [3.391, 6.552, 10.552], [2.979, 3.093, 6.224], [3.669, 2.003, 12.197], [3.766, 5.393, 8.046], [9.77, 1.144, 8.411], [4.413, 2.364, 6.455], [6.012, 9.119, 12.221], [8.202, 1.289, 8.815], [4.095, 4.015, 10.418], [1.189, 4.68, 7.806], [5.832, 3.13, 6.147], [1.966, 0.163, 11.978], [2.469, 7.542, 7.186], [9.342, 5.638, 5.258], [0.115, 5.723, 13.145], [3.534, 0.484, 11.704], [9.357, 4.074, 5.705], [6.7, 7.83, 8.171], [0.802, 9.751, 7.185], [1.05, 6.637, 9.671], [0.252, 5.694, 8.667], [4.373, 0.968, 5.607], [9.897, 6.681, 7.666], [2.63, 5.498, 5.723], [8.066, 6.868, 10.141], [3.447, 0.871, 8.608], [8.586, 1.856, 11.802], [0.708, 9.851, 9.746], [6.044, 2.647, 11.614], [9.568, 6.188, 12.014], [7.42, 2.819, 6.427], [1.883, 1.278, 8.425], [4.476, 4.292, 13.081], [0.444, 3.66, 5.617], [4.423, 2.023, 8.044], [1.805, 4.212, 6.349], [0.62, 0.262, 8.425], [7.244, 10.212, 12.306], [3.784, 10.035, 7.747], [9.432, 7.019, 6.126], [6.34, 7.835, 6.593], [3.608, 1.117, 17.294], [9.74, 4.879, 9.641], [6.59, 7.31, 9.697], [1.552, 5.766, 12.274], [8.34, 2.939, 5.019], [7.462, 1.465, 7.36], [1.449, 8.223, 11.646], [3.815, 0.479, 10.113], [4.571, 3.293, 11.833], [8.794, 5.579, 10.758], [1.871, 6.79, 11.042], [3.541, 6.37, 6.772], [8.438, 3.956, 7.103], [8.024, 0.071, 9.882], [2.795, 9.296, 5.449], [7.539, 2.922, 11.128], [5.598, 9.187, 6.029], [9.849, 10.003, 11.903], [0.24, 7.899, 5.582], [0.864, 9.688, 11.333], [7.635, 3.107, 21.728], [3.586, 6.299, 18.851], [10.354, 6.726, 19.654], [6.767, 8.346, 19.512], [7.634, 10.108, 21.728], [3.796, 1.354, 22.225], [10.454, 6.875, 14.256], [1.131, 6.603, 23.32], [7.678, 1.356, 23.685], [10.163, 6.605, 21.926], [10.162, 3.104, 21.928], [7.25, 3.511, 19.523], [2.426, 4.853, 23.696], [1.131, 3.103, 23.32], [9.247, 8.455, 20.17], [6.696, 1.558, 19.659], [1.121, 8.326, 20.076], [7.678, 4.855, 23.683], [6.385, 3.102, 23.314], [4.218, 8.47, 20.09], [9.048, 4.854, 22.212], [-0.008, 3.05, 19.419], [2.287, 4.903, 17.976], [5.936, 10.306, 19.97], [-0.015, 1.353, 23.741], [9.129, 7.055, 18.064], [1.255, 9.745, 17.958], [5.239, 1.352, 23.746], [9.356, 4.943, 16.252], [4.905, 10.198, 15.268], [1.131, 10.102, 23.321], [-0.016, 4.854, 23.742], [2.385, 6.607, 21.739], [5.997, 6.975, 17.49], [7.692, 8.493, 17.684], [9.007, 4.618, 20.044], [0.229, 3.34, 15.646], [10.161, 10.103, 21.929], [8.105, 7.335, 15.81], [3.673, 8.664, 17.241], [4.909, 10.103, 21.933], [6.385, 6.602, 23.314], [2.426, 1.356, 23.697], [5.238, 8.352, 23.746], [2.65, 8.165, 18.802], [9.048, 1.354, 22.213], [10.208, 8.798, 15.924], [2.383, 3.108, 21.737], [7.636, 6.607, 21.727], [5.46, 6.754, 19.56], [1.422, 1.467, 19.382], [2.426, 8.356, 23.694], [3.798, 8.353, 22.223], [9.58, 1.326, 20.219], [10.302, 6.725, 16.316], [5.238, 4.853, 23.745], [7.677, 8.355, 23.682], [4.114, 0.941, 20.037], [-0.081, 10.077, 19.631], [8.368, 1.206, 16.851], [-0.016, 8.352, 23.742], [4.909, 3.103, 21.933], [1.001, 4.933, 19.6], [6.385, 10.102, 23.315], [9.049, 8.353, 22.212], [8.582, 2.79, 15.48], [8.881, 2.614, 18.209], [6.914, 4.278, 17.677], [4.91, 6.602, 21.931], [3.796, 4.853, 22.224], [2.383, 10.109, 21.738], [5.947, 4.932, 20.043], [3.384, 3.467, 18.791], [0.071, 4.261, 13.778], [5.983, 10.023, 17.924], [7.716, 4.248, 16.16], [7.696, 9.894, 15.848], [8.371, 8.668, 14.378], [6.487, 8.169, 13.448], [6.455, 1.775, 16.534], [3.766, 8.901, 15.553], [5.202, 0.614, 16.75], [4.019, 4.981, 16.291], [1.176, 6.869, 17.935], [6.564, 5.182, 15.161], [1.36, 5.281, 16.028], [-0.02, 1.077, 15.996], [2.928, 4.757, 14.462], [5.374, 6.15, 16.058], [8.922, 10.13, 18.155], [3.092, 1.765, 18.869], [4.574, 9.895, 12.353], [2.197, 2.991, 14.959], [0.894, 10.052, 16.254], [0.88, 3.354, 17.577], [4.386, 7.299, 15.022]]}, "run_times": ["melt and quench of 2 cells with the learned potential PET-MAD, 64 runs (168 atoms): 3,401 to 5,595 s each on 4 vCPUs (AMD EPYC, Intel Xeon).", "r²SCAN relaxation, 128 runs (168 atoms): 415 to 2,333 s each on 16 vCPUs (AMD EPYC, Intel Xeon).", "HSE06 single point, 4 runs (168 atoms): 967 to 1,011 s each on 16 vCPUs (AMD EPYC)."]}